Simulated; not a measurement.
{"formula": "Zn2Al3CrO8", "space_group": "R-3m", "property": "effective masses", "method": {"name": "r²SCAN+U without spin–orbit coupling or phonons, as the bare bands' conductivity masses, averaged over each edge's carriers at 300 K", "program": "The DFT code and BoltzTraP2 26.3.1"}, "notes": ["A carrier's mass is the harmonic mean over directions.", "The distance to the next band is the least at one k-point, among the states within 0.1 eV of the edge.", "The masses are averaged over magnetic domains.", "The moments are held in their order, which a real crystal may have lost at 300 K. Another order, even of nearly the same energy, can halve or double a heavy mass.", "These masses can depend strongly on the U, and with the same U two codes differed by a quarter in one of our tests. Real carriers in such a crystal may hop as small polarons, which are left out.", "The remaining notes are on the crystal's structure and ground state.", "In our tests on oxides, the gap in r²SCAN with a U missed measured ones by 0.5 eV on average, and was about as often too wide as too narrow.", "r²SCAN+U can choose the wrong magnetic order, or give one to a crystal that really has none."], "caution": "Some of these results are doubtful; see the notes after them.", "values": {"electron_mass_mₑ": 1.5, "electron_masses_by_direction_mₑ": {"in the ab plane": 1.7, "along c": 1.2}, "electron_density_of_states_mass_mₑ": 1.5, "effective_density_of_conduction_states_at_300_K_per_cm3": 4.7e+19, "distance_to_the_next_conduction_band_of_its_spin_eV": 0.06, "hole_mass_mₑ": 8.8, "hole_masses_by_direction_mₑ": {"in the ab plane": 7.2, "along c": 15}, "hole_density_of_states_mass_mₑ": 9.7, "effective_density_of_valence_states_at_300_K_per_cm3": 7.6e+20, "distance_to_the_next_valence_band_of_its_spin_eV": 0.03}, "structure": {"cell": {"a": 5.728, "c": 14.258}, "sites": [["Zn", "6c", 0, 0, 0.3739], ["Al", "9d", 0.5, 0, 0.5], ["Cr", "3a", 0, 0, 0], ["O", "6c", 0, 0, 0.2362], ["O", "18h", 0.1505, 0.8495, 0.0917]], "relaxed_in": "r²SCAN+U (U = 1 eV on Cr)", "starting_structure": "a calculated one, made by putting other elements into a structure from the Materials Project or the Crystallography Open Database and relaxing it with the learned potential PET-OMat"}, "ground_state": {"method": "r²SCAN+U", "program": "dft", "energy_above_hull_meV_per_atom": 2, "magnetic_order": "antiferromagnetic"}, "notes_on_the_results": {"notes": ["HSE06 puts a band edge in another valley, so the masses may differ from these.", "The magnetic cell is twice as large as the crystal's primitive cell. That folds the bands, so the next band can be the same one, brought from another wavevector."], "on_the_method": {"known_error": "We have no test on magnets or on bands as narrow as its holes', whose masses depend strongly on the functional and the U, and whose real carriers often hop as small polarons."}}, "run_times": {"this_property": ["r²SCAN+U single point with band energies, 5 runs (28 atoms, 216 k-points, spin-polarised): from 23 s (bands at 63 k-points) to 64 s (bands at 320 k-points) on 16 vCPUs (AMD EPYC), summing to 4.2 min.", "BoltzTraP2, band interpolation and Boltzmann transport (28 atoms, 10 bands, 570 irreducible k-points): 10 s on 4 vCPUs (AMD EPYC).", "Together these used 68 vCPU-minutes."]}}